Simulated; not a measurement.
{"formula": "Cs2AgBiCl6", "space_group": "Fm-3m", "property": "an insulator's quasiparticle gap, as photoemission measures it", "method": {"name": "G₀W₀, starting from the crystal as relaxed in r²SCAN+rVV10", "program": "dft", "settings": {"start": "HSE06"}, "as_run": ["G₀W₀ from HSE06, by the DFT code, on the structure that r²SCAN+rVV10 relaxed in the DFT code, with the screening's full dependence on frequency and without spin–orbit coupling or phonons."], "by_quantity": ["band gap, least direct gap: G₀W₀ from HSE06"], "in_general": "One step of many-body perturbation theory corrects a starting functional's band edges for screened exchange and correlation. Excitons, phonons and spin–orbit coupling, which usually lower absorption edges, are left out. Started from r²SCAN it averaged 0.1 eV above 24 simple solids' measured gaps, and started from HSE06 0.3, scattering by 0.2. Those tests extrapolated the basis, where this calculation takes the DFT code's correction for it, and their errors needn't hold where compact d or f levels form a band edge. The DFT code calculates the quasiparticle levels. Our own scripts extrapolate them in k-points, apply the DFT code's correction for the incomplete basis, interpolate the corrections onto the crystal's denser bands, and for heavy atoms may estimate spin–orbit coupling from its effect in r²SCAN."}, "notes": ["G₀W₀ from HSE06, by the DFT code, on the structure that r²SCAN+rVV10 relaxed in the DFT code, with the screening's full dependence on frequency and without spin–orbit coupling or phonons."], "caution": "Some of these results are doubtful; see the notes after them.", "structure": {"cell": {"a": 10.719}, "sites": [["Cs", "8c", 0.25, 0.25, 0.25], ["Ag", "4a", 0, 0, 0], ["Bi", "4b", 0.5, 0.5, 0.5], ["Cl", "24e", 0.2486, 0, 0]], "relaxed_in": "r²SCAN+rVV10", "starting_structure": "a measured one from the Crystallography Open Database"}, "values": {"band_gap_by_G₀W₀_from_HSE06_in_eV": 3.93, "least_direct_gap_by_G₀W₀_from_HSE06_in_eV": 4.99, "excess_of_the_least_direct_gap_over_the_band_gap_by_G₀W₀_from_HSE06_in_eV": 1.06}, "notes_on_the_results": {"notes": ["Band gap by G₀W₀: 3.93 eV, indirect, from X to L. The least direct gap is 4.99 eV, at a point near k = (0.78, 0.44, 0.22). Here k is in the reciprocal axes of the conventional cell.", "In HSE06, G₀W₀'s two edge states lie 2.76 eV apart. The quasiparticles' weights Z are 0.80 at the top and 0.82 at the bottom.", "Convergence: 16 k-points, with the screening and the empty bands cut off at 100 eV, give an unconverged 3.48 eV between the final edge states. Extrapolating the mesh, from 8 and 16 points, changes that by −0.02 eV. The DFT code's own correction for the incomplete basis, taken from two further runs on that finer mesh, one without it and one with it and with the program's own choice of bands and screening cutoff, changes those states' separation by +0.47 eV. An edge lies between the mesh's points, where the correction is interpolated. The numerical error is about ±0.25 eV, mostly from the basis. That error's share from the basis isn't measured for this crystal, but is taken as 40% of the correction, and at least 0.25 eV.", "The compact d levels of Ag converge very slowly with the basis in GW, so where they form a band edge, the gap rests on the DFT code's correction for that basis, and may be off by a few tenths of an eV. Spin–orbit coupling narrows r²SCAN's gap by 0.44 eV."], "on_the_method": {"caveats": ["The compact d levels of Ag converge very slowly with the basis in GW, so where they form a band edge, the gap rests on the DFT code's correction for that basis, and may be off by a few tenths of an eV.", "An edge lies between the mesh's points, where the correction is interpolated. The numerical error is about ±0.25 eV, mostly from the basis. That error's share from the basis isn't measured for this crystal, but is taken as 40% of the correction, and at least 0.25 eV."], "uncertainty_of_the_calculation": {"band gap": "0.25 eV"}}}, "run_times": {"this_calculation": ["G₀W₀@HSE06 quasiparticle energies with their ground state, 2 runs (10 atoms, 746 bands, 100 eV screening cutoff): 8.7 min (2×2×2 k-mesh) and 16 min (16 k-points) on 4 vCPUs.", "G₀W₀@HSE06 quasiparticle energies without the basis correction, with their ground state (10 atoms, 16 k-points, 746 bands, 100 eV screening cutoff): 51 s on 4 vCPUs (Intel Xeon).", "G₀W₀@HSE06 quasiparticle energies with the basis correction, with their ground state (10 atoms, 16 k-points, 420 bands, 101 eV screening cutoff): 50 s on 4 vCPUs (Intel Xeon).", "r²SCAN+rVV10 single point with band energies (10 atoms, 3×3×3 k-mesh, bands at 1 k-point): 6 s on 4 vCPUs (AMD EPYC).", "r²SCAN single point, 2 runs (10 atoms): 3 s (3×3×3 k-mesh) and 4 s (5×5×5 k-mesh) on 4 vCPUs (AMD EPYC).", "r²SCAN single point with band energies, 3 runs (10 atoms, 3×3×3 k-mesh): from 5 s (bands at 22 k-points) to 7 s (bands at 14 k-points) on 4 vCPUs, summing to 17 s.", "r²SCAN+SOC single point with band energies (10 atoms, 3×3×3 k-mesh, with a search for the band edges over many further k-points): 39 s on 16 vCPUs (AMD EPYC).", "Together these used 2.0 vCPU-hours."]}}